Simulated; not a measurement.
{"formula": "Nb2Ru3Si2", "space_group": "R3m", "property": "relaxed structure and formation energy", "method": {"name": "r²SCAN", "program": "dft", "known_error": "On alloys and other crystals with few anions or none in our tests, it missed measured formation enthalpies by 0.05 eV per atom and volumes by 1.5% on average. Its competing phases and elements may have used one too. Put on one zero, their energies agreed within 0.13 meV per atom in nine of ten, but about one magnetic run in fifty ended in another state."}, "notes": ["A learned potential took the relaxation's first steps, and DFT finished it. No distortion of lower symmetry was looked for, except any that an order of spins or orbitals brings, so the crystal may be unstable against one.", "The hull is built from a list of measured and predicted phases of these elements, in the same method. Most of those were relaxed by a learned potential and then loosely by DFT, which in a few left the potential's cell as it was.", "In our tests the cohesive energies of 22 transition metals missed by 0.4 eV per atom on average, and a compound carries its elements' errors in proportion.", "A label such as Nb1 counts that element's sites, in the structure's order.", "The formation energy is relative to bcc Nb, hcp Ru and diamond Si.", "Our list of phases has no other structure of this formula, so none was compared.", "In an intermetallic compound, boride, carbide or silicide of a transition metal, the gap in r²SCAN can be too wide as well as too narrow."], "caution": "Some of these results are doubtful; see the notes after them.", "values": {"formation_energy_eV_per_atom": -0.599, "energy_above_hull_meV_per_atom": 45, "cohesive_energy_eV_per_atom": 6.47, "band_gap_eV": 0.24, "gap_is_direct": false, "least_direct_gap_eV": 0.68, "density_g_per_cm3": 8.44, "volume_Å3_per_atom": 15.33, "magnetic_order": "none", "dimensions_of_bonding": 3, "is_polar": true, "nearest_neighbours_Å": {"Nb–Ru": 2.52, "Ru–Si": 2.54}, "neighbours": {"Nb1": "5 Ru (1 at 2.52, 3 at 2.64 and 1 at 2.67 Å) and 6 Si (3 at 2.89 and 3 at 2.99 Å)", "Nb2": "7 Ru (3 at 2.55, 3 at 2.65 and 1 at 2.68 Å) and 3 Si at 2.97 Å", "Ru1": "4 Nb (1 at 2.52 and 3 at 2.55 Å), 4 Si (3 at 2.64 and 1 at 2.66 Å) and 3 Ru at 2.99 Å", "Ru2": "4 Si (1 at 2.54 and 3 at 2.55 Å), 4 Nb (3 at 2.64 and 1 at 2.68 Å) and 3 Ru at 2.96 Å", "Ru3": "4 Si (3 at 2.63 and 1 at 2.68 Å), 4 Nb (3 at 2.65 and 1 at 2.67 Å) and 6 Ru (3 at 2.96 and 3 at 2.99 Å)", "Si1": "7 Ru (3 at 2.55, 3 at 2.63 and 1 at 2.66 Å) and 3 Nb at 2.99 Å", "Si2": "5 Ru (1 at 2.54, 3 at 2.64 and 1 at 2.68 Å) and 6 Nb (3 at 2.89 and 3 at 2.97 Å)"}, "lowest_mixture_of_other_formulas": [{"formula": "NbRuSi", "space_group": "Pnma", "share_of_atoms": 0.643, "formation_energy_eV_per_atom": -0.732, "structure_is_by_analogy": true}, {"formula": "Nb2Ru5Si", "space_group": "Pbam", "share_of_atoms": 0.286, "formation_energy_eV_per_atom": -0.443, "structure_is_by_analogy": true}, {"formula": "RuSi", "space_group": "P2_13", "share_of_atoms": 0.071, "formation_energy_eV_per_atom": -0.66, "structure_is_from": "the Materials Project"}], "energy_above_that_mixture_meV_per_atom": 45}, "structure": {"cell": {"a": 4.24, "c": 20.675}, "sites": [["Nb", "3a", 0, 0, 0], ["Nb", "3a", 0, 0, 0.4889], ["Ru", "3a", 0, 0, 0.1217], ["Ru", "3a", 0, 0, 0.6185], ["Ru", "3a", 0, 0, 0.871], ["Si", "3a", 0, 0, 0.2504], ["Si", "3a", 0, 0, 0.7412]], "relaxed_in": "r²SCAN", "before_relaxation": {"source": "a calculated one from the Open Quantum Materials Database", "space_group": "R3m", "cell": {"a": 4.27, "c": 20.82}, "sites": [["Nb", "3a", 0, 0, 0], ["Nb", "3a", 0, 0, 0.4884], ["Ru", "3a", 0, 0, 0.1216], ["Ru", "3a", 0, 0, 0.6184], ["Ru", "3a", 0, 0, 0.871], ["Si", "3a", 0, 0, 0.2506], ["Si", "3a", 0, 0, 0.7409]]}}, "notes_on_the_results": {"notes": ["With a gap as narrow as this crystal's, r²SCAN can put the wrong valley lowest, as it does in Ge.", "No moments survive from a start with parallel spins.", "The band gap is indirect, from Γ to the zone-boundary point k = (0, 0.5, 1). The least direct gap lies at the zone-boundary point k = (0, 0.5, 1). Here k is in the reciprocal axes of the conventional cell."]}, "run_times": {"relaxation_and_ground_state": ["The learned potential PET-MAD, first guess at the structure, which DFT may not use (7 atoms): 13 s on 4 vCPUs (Intel Xeon).", "r²SCAN single point, 2 runs (7 atoms): 9 s (108 k-points, spin-polarised) and 12 s (392 k-points) on 4 vCPUs (AMD EPYC).", "r²SCAN relaxation (7 atoms, 196 k-points, 7 steps): 16 s on 4 vCPUs (AMD EPYC).", "r²SCAN single point with band energies, 3 runs (7 atoms, 242 k-points): from 9 s (bands at 12 k-points) to 21 s (bands at 150 k-points) on 4 vCPUs (AMD EPYC), summing to 42 s.", "Together these used 6.1 vCPU-minutes."]}}